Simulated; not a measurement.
{"molecule": "LiCp", "what": "The cross section and rate for the ionisation of (cyclopentadienyl)lithium by electrons, with its polarisability, in the gas", "formula": "C5H5Li", "ligands": {"Cp": "cyclopentadienyl"}, "about": "Each species is calculated as one molecule in vacuum, in its lowest form found. Molecules are chosen to fill series, and some have never been made.", "series": ["The ions of MCp, in the gas", "The ions of LiX, in the gas"], "method": {"structure": "The lowest form found of the neutral, a singlet, from starts that the learned potential OrbMol-v2 proposed. It was relaxed in ωB97X-D3(BJ), in PySCF.", "cross_section": "The binary-encounter-Bethe (BEB) model of Kim and Rudd (Phys. Rev. A 50, 3954), a formula with no fitted constant, on the binding and kinetic energies of Hartree–Fock orbitals from PySCF 2.15.1. Those are in def2-TZVP. The level with the largest share (100%) of the orbital that ωB97X-D3(BJ)'s ion lacks is moved to ωB97M-V's vertical ionisation energy, as is any that lies above that, and the others keep Hartree–Fock's energies, which are often too deep. The rates depend strongly on those levels, so they're rougher than the peak. It's the total over all the ions that a collision gives, but leaves out excitation followed by autoionisation. Orbitals of like energies are listed together.", "on_G₀W₀'s_levels": "The same sum, on ωB97X-D3(BJ)'s orbitals in that basis, with their binding energies from PySCF's G₀W₀ (density-fitted, by analytic continuation), and with no level moved. Each estimates a band of the photoelectron spectrum, without spin–orbit coupling, though beyond about 20 eV a real band often breaks up into satellites. Levels that DFT puts deeper than 40 eV only keep DFT's energies, and are marked so. A level's make-up is Löwdin's, in the free atoms' orbitals.", "dipole_and_polarisability": "ωB97M-V without its VV10 term, in PySCF, with all electrons in x2c-TZVPPall and diffuse functions. The polarisability is the electronic part alone, from the dipole in small static fields."}, "checks_against_measurements": ["On 13 measured peak cross sections of main-group molecules (etchants, CO2 and halides of Si, Ga, Ge and Sn), BEB on Hartree–Fock's levels is off by a mean of 1.54 Å² (20.6%), and it misses the limits that were set beforehand (20% in values, 50% in their differences, and 85% of those with the right sign). Its mean signed error is -9.8%, and its largest is 3.71 Å². Its differences between related molecules are 38% off, and 10 of the 11 that are clearly not zero have the right sign. On those 13, BEB on G₀W₀'s levels is off by 22.7%, and misses the limits too. On 7 more (alcohols, oxides of nitrogen and C2H2), which are too few to judge, the two are off by 12.5% and 20.6%, or 16.1% and 19.5% with a rough value for SiMe4.", "The rates, and the cross sections away from the peak, aren't checked.", "On 240 measured photoelectron bands up to 20 eV, of 50 small closed-shell molecules with no metal (matched in order), G₀W₀ is off by a mean of 0.24 eV (1.6%) and at most 1.0 eV, which passes the limit of 3% that was set beforehand. On 58 measured first bands of closed shells, many with heavy atoms, G₀W₀ is off by a mean of 0.15 eV (1.3%) and at most 0.5 eV, which passes the limit of 3% that was set beforehand. Radicals' aren't checked.", "On 16 measured polarisabilities (of hydrides, halides, three metallocenes and OsO4), ωB97M-V is off by a mean of 0.31 Å³ (3.6%), which passes the limit of 6% that was set beforehand, as do its trends. It had no case like this one, so this counts as unchecked."], "vertical_ionisation_energy_eV": {"ωB97M-V": 8.06, "PBE0-D3(BJ)": 8.01, "r²SCAN-D4": 7.94, "B2GP-PLYP-D3(BJ)": 8.06, "CCSD(T)": 8.07}, "Hartree–Fock_orbitals_[binding_eV,kinetic_eV,electrons]": [[8.0, 27.0, 4, "moved to the ionisation energy"], [13.6, 24.8, 2], [13.6, 36.8, 4], [14.3, 34.5, 4], [18.5, 25.9, 2], [19.4, 35.4, 4], [25.3, 41.1, 4], [31.1, 38.4, 2], [65.9, 97.7, 2], [304.8, 435.9, 10]], "BEB_cross_section_Å²": {"10 eV": 0.975, "12 eV": 1.91, "15 eV": 3.36, "20 eV": 6.06, "30 eV": 9.87, "50 eV": 12.8, "70 eV": 13.2, "100 eV": 12.6, "200 eV": 9.76, "500 eV": 5.64, "1000 eV": 3.4}, "its_peak": {"eV": 68, "Å²": 13.2}, "BEB_rate_coefficient_for_Maxwellian_electrons_m³_per_s": {"kT = 2 eV": {"value": 9.9e-16, "with_the_methods'_highest_and_lowest_ionisation_energies": [9.9e-16, 1.1e-15]}, "kT = 3 eV": {"value": 5.4e-15, "with_the_methods'_highest_and_lowest_ionisation_energies": [5.4e-15, 5.7e-15]}, "kT = 5 eV": {"value": 2.6e-14, "with_the_methods'_highest_and_lowest_ionisation_energies": [2.6e-14, 2.7e-14]}, "kT = 10 eV": {"value": 1.1e-13, "with_the_methods'_highest_and_lowest_ionisation_energies": [1.1e-13, 1.1e-13]}}, "on_G₀W₀'s_levels": {"G₀W₀_levels_[binding_eV,kinetic_eV,electrons,make-up]": [[8.1, 28.9, 4, "98% C 2p"], [12.4, 25.9, 2, "94% C 2p"], [12.4, 37.3, 4, "79% C 2p"], [13.1, 35.4, 4, "70% C 2p, 27% H 1s"], [16.9, 26.2, 2, "57% C 2p, 30% H 1s"], [17.3, 36.2, 4, "48% C 2p, 25% C 2s"], [21.7, 41.7, 4, "55% C 2s, 30% C 2p"], [26.1, 39.1, 2, "64% C 2s, 24% C 2p"], [56.9, 97.6, 2, "98% Li 1s", "DFT's"], [278.7, 435.4, 10, "99% C 1s", "DFT's"]], "BEB_cross_section_Å²": {"10 eV": 0.928, "12 eV": 1.83, "15 eV": 3.76, "20 eV": 6.88, "30 eV": 11.2, "50 eV": 14.2, "70 eV": 14.6, "100 eV": 13.9, "200 eV": 10.7, "500 eV": 6.18, "1000 eV": 3.72}, "its_peak": {"eV": 66, "Å²": 14.6}, "BEB_rate_coefficient_for_Maxwellian_electrons_m³_per_s": {"kT = 2 eV": 1e-15, "kT = 3 eV": 5.7e-15, "kT = 5 eV": 2.8e-14, "kT = 10 eV": 1.2e-13}, "agreement": "Its first level, at 8.07 eV, is within 1% of ωB97M-V's vertical ionisation energy. Its peak is 11% above that on Hartree–Fock's levels, and its rate at kT = 3 eV is 6% above theirs."}, "in_ωB97M-V": {"dipole_moment_D": 3.87, "mean_polarisability_Å³": 9.85}, "atoms_in_ωB97X-D3(BJ)_Å": "Li 0.000 0.000 0.000; C 1.980 0.218 0.620; C 1.860 0.589 -0.740; C 1.391 -0.535 -1.460; C 1.221 -1.601 -0.545; C 1.586 -1.136 0.740; H 2.334 0.851 1.423; H 2.106 1.556 -1.159; H 1.215 -0.579 -2.527; H 0.892 -2.602 -0.790; H 1.586 -1.720 1.651", "run_times": ["ωB97X-D3(BJ) relaxations of a neutral species, with its vibrations, and its single points in four functionals and with spin–orbit coupling, and its ions at that structure, its Hartree–Fock orbitals and its dipole in small fields, in PySCF (11 atoms): 706 s on 4 vCPUs (AMD EPYC).", "ωB97X-D3(BJ) single points of a neutral and its cation, with the neutral's Hartree–Fock orbitals and G0W0 levels, in PySCF (11 atoms): 31 s on 4 vCPUs (AMD EPYC)."]}